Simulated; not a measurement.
{"title": "Selective deposition: binding and first reactions of Ru(tmm)(CO)₃ [tricarbonyl(trimethylenemethane)ruthenium] on 4H-SiC(0001), with one OH on each top Si atom", "notation": "A star marks what is bound to the surface. ·H marks a molecule or ligand that has taken up a hydrogen. tmm is trimethylenemethane and CO is carbonyl.", "series": [{"series": "Selective deposition: Ru(tmm)(CO)₃ [tricarbonyl(trimethylenemethane)ruthenium] on each surface", "what_changes": "the surface"}, {"series": "Selective deposition: each precursor on 4H-SiC(0001), with one OH on each top Si atom", "what_changes": "the precursor"}], "method": {"slab": "The slab was cut from the bulk crystal, with 4 bilayers and an H-capped back. The lowest bilayer and its H are held. The best arrangements from annealing with the learned potential PET-MAD-S were at most 0.01 eV lower in DFT. For this record DFT relaxed all but the 36 held atoms of the slab's 132 (Si₄₈C₄₈H₂₄O₁₂), in a periodic cell of 10.65 by 10.65 Å at 120° (0.98 nm²) that is 32.5 Å high.", "dft": "Plane-wave PAW DFT, with a cutoff of 540 eV (around which the plane waves fade out), the Γ point alone, Gaussian smearing of 0.01 eV and a dipole correction. Each gas is one molecule in a box, at the same cutoff. Structures were converged on r²SCAN+rVV10's own forces, to 0.03 eV/Å unless a doubt says otherwise, by our optimiser, in which a learned potential only chooses the next point. Each energy is then a single point with a search for lower electronic states, magnetic ones included. The values in HSE06-D3(BJ), optB88-vdW, rev-vdW-DF2 and ωB97M-V are such single points on r²SCAN+rVV10's structures, and not those methods' own minima or saddles. ωB97M-V was run only where r²SCAN+rVV10 gives the slab a gap of over 1.2 eV in all the states concerned.", "search_for_poses": "Poses of the whole molecule were proposed by the learned potential PET-MAD-S 1.6.0 and another learned potential, from 240 starts and by brief heating. DFT relaxed 6 of the lowest. The bound state is the lowest that stayed whole, of those and of the reactions' own starts, and a lower one may exist.", "search_for_reactions": "The sorts of reaction were chosen by rule, from the molecule's groups and the face's sites. Each was searched with the potential PET-MAD (PET-MAD-S 1.6, learned from r²SCAN without spin), with D3(BJ) added, from many docked starts at a few sites of each kind and from the lowest poses, by climbing from half-made bonds and by driving them. A second search with a learned potential proposed further paths. DFT followed the likeliest paths of the likeliest sorts, going by their tops and by how firmly their products are held. A product is its own path's, where one was joined, and a lower one may lie at another site. A saddle has a negative curvature in DFT, and was followed down on both sides. No barrier was searched for between the gas, the bound state and a path's own start. A lower path, or another reaction altogether, may exist.", "warnings": "The optimiser's points go through the program's interface for dynamics, which can warn of a trajectory's energy whenever the search jumps to an unrelated structure. A real change of electronic state at a given structure shows against its single point, and is then listed as a doubt.", "states": "All of these are r²SCAN+rVV10's, unless a key names another method. An atom's number is its place in the cell, and a bonded neighbour is any atom within about 1.3 times the sum of the covalent radii, which at a saddle can be a mere contact. Energies count from the surface before the step, with any arriving gas far away. An imaginary wavenumber is from DFT's curvature along a direction that the optimiser's model gave, so its size is a lower limit. A slab's gap and edges are those of the whole thin slab at its k-points, surface states and underside included, so they aren't the material's own. Where a molecule has no bound empty level, its LUMO is a state of its box. The dipole is the whole cell's, and is positive where its positive end is on top. Lists of vibrations hold the other atoms still, and so can give a smaller imaginary one. Positions are those of the molecule and the atoms that hold it, with the vacuum along +z."}, "known_errors": ["This method's transition states missed our check against measurements: r²SCAN+rVV10 put 18 of 19, mostly of small molecules on silicon and metals, lower against the gas than experiments do, and was off by 0.38 eV on average (76% of their mean size, or 3.7 decades in a rate at 250 °C), and rev-vdW-DF2 by 0.30 eV (59%). A second check judged r²SCAN+rVV10's mean errors by pass marks that we fixed beforehand. Its measurements are mostly of small molecules, and its desorptions mostly of weakly bound ones, near 200 K. The 55 free-energy barriers to desorption from metals were 22% off, mostly too high, which passes, but is no better than guessing one value for all (rev-vdW-DF2 was 30% off, mostly too low, and misses). Without Au and Ag r²SCAN+rVV10's error is 32%, which would miss. The 31 on bare oxides and graphite were 18% off, which passes (rev-vdW-DF2 was 29% off, and misses). The 20 prefactors of desorption were 1.5 decades off, mostly too high, which only just passes, but is no better than guessing one value for all. The 16 free-energy barriers to a first reaction on metals were 26% off, mostly too low, which misses (rev-vdW-DF2 was 26% off, mostly too low, and misses). The 14 free-energy barriers to a layer's decomposition on metals were 51% off, mostly too high, which misses, and is no better than guessing one value for all (rev-vdW-DF2 was 50% off, and misses). The worst was four times too high, in a perfect layer that left its fragments no free site, and 3 more layers gave no value. The 10 chances that a precursor reacts at a collision were 4.2 decades off, too high in 8, which misses, and is no better than guessing one value for all (rev-vdW-DF2 was 4.0 decades off, too high in 8, and misses). About half of those references are our estimates from the dose that saturates a face, whereas the calculation is for its best site. The 12 chances that H₂ or CH₄ reacts at a collision with a metal were 1.6 decades off, too high in 12, which passes (rev-vdW-DF2 was 1.0 decades off, too high in 10, and passes). The 43 full layers' densities were 27% off, which misses. On metals the outcome was right for 42 of 43 molecules that react on heating, and 18 of 27 that leave whole, which misses. Another 5 of its slowest cases hadn't ended. No rate was checked for a precursor of Mo, Ru or Hf, on a native oxide, or for any precursor on a layer.", "In r²SCAN+rVV10, 39 bound states moved by 0.02 eV on average (1% of the binding), and by 0.2 eV at most. The tops of 34 fastest reactions moved by 0.11 eV (11% of the barrier): four were lower by 0.1 to 0.5 eV, and three were higher, the worst by 0.8 and 1.2 eV. Once a slower reaction's top fell by 0.5 eV, which made it the fastest. Both searches share their potentials and their rules for sites, so they can miss the same path.", "Outside the rates, energies are electronic ones, extrapolated to no smearing, with no zero-point, thermal or entropy terms and no spin–orbit coupling. They hold for this slab and coverage, and the slab's size wasn't varied for this case.", "The face is one ideal slab, without steps, defects or impurities other than any that its description names, and it carries one such molecule in each cell.", "These are calculated steps on ideal slabs, and no forecast of whether or where a film grows, even where the methods agree. A rule that we built on such steps called 22 of 50 published cases of selective deposition rightly (44%), where always saying “no selectivity” gets 25."], "doubts": ["The full, ordered layer is an idealised ending. It ends on a hexagonally stacked bilayer, which is one of this polytype's two sorts of terrace."], "binding": {"value": {"quantity": "adsorption energy, which is negative where it binds. With its sign turned it's the barrier to desorption, if none lies in the way of adsorption", "eV": {"r²SCAN+rVV10": -0.5, "HSE06-D3(BJ)": -0.5, "optB88-vdW": -0.59, "rev-vdW-DF2": -0.39, "ωB97M-V": -0.53}, "agreement": "The slab's 5 methods with dispersion agree on the sign, and span 0.20 eV, or 40% of r²SCAN+rVV10's value."}, "relaxed_poses_above_the_lowest_in_r²SCAN+rVV10_eV": "0.00, 0.00, 0.00, 0.01, 0.01, 0.01. These are the relaxations' own energies, before any search for a lower magnetic state.", "held_by": "no bond or hydrogen bond, going by distances", "shortest_distances_Å": {"its O to the face's H": 2.35}, "states": {"the surface alone": {"bonded_neighbours_Å": {"H110": "O109 0.97", "H122": "O121 0.97"}, "bader_charges_e": {"H110": 0.63, "H122": 0.63}, "gap_eV": {"r²SCAN+rVV10": 2.78, "HSE06-D3(BJ)": 3.37}, "band_edges_from_the_vacuum_eV": {"r²SCAN+rVV10": {"highest_filled": -5.78, "lowest_empty": -3.0}, "HSE06-D3(BJ)": {"highest_filled": -6.28, "lowest_empty": -2.91}}, "dipole_e_Å": -0.86}, "the free molecule": {"bonded_neighbours_Å": {"Ru133": "C146 1.91, C144 1.91, C148 1.91, C135 2.08, C134 2.24, C137 2.24, C136 2.24", "O145": "C144 1.14", "O149": "C148 1.14"}, "bader_charges_e": {"Ru133": 0.9, "O145": -1.19, "O149": -1.19}, "homo_lumo_gap_eV": {"r²SCAN+rVV10": 5.03, "HSE06-D3(BJ)": 5.85}}, "the bound molecule": {"bonded_neighbours_Å": {"H110": "O109 0.97", "H122": "O121 0.97", "Ru133": "C146 1.91, C144 1.91, C148 1.91, C135 2.08, C137 2.24, C134 2.24, C136 2.25", "O145": "C144 1.15", "O149": "C148 1.14"}, "bader_charges_e": {"H110": 0.63, "H122": 0.63, "Ru133": 0.89, "O145": -1.2, "O149": -1.19, "sum over the atoms from the gas": 0.0}, "gap_eV": {"r²SCAN+rVV10": 2.78, "HSE06-D3(BJ)": 3.37}, "dipole_e_Å": -0.8}}, "vibrations": {"method": "r²SCAN+rVV10, harmonic, with imaginary wavenumbers written as negative", "moving_atoms": "C7H6O3Ru", "zero_point_energy_less_the_reactants_eV": 0.02, "wavenumbers_per_cm": [3224, 3222, 3220, 3129, 3126, 3125, 2107, 2048, 2029, 1507, 1495, 1493, 1371, 1367, 1047, 1042, 995, 965, 932, 911, 904, 836, 827, 796, 772, 568, 555, 554, 486, 484, 476, 472, 467, 440, 436, 432, 392, 352, 350, 116, 110, 99, 95, 85, 80, 46, 42, 34, 26, 16, 15]}, "positions_Å": "O109 2.80 13.92 16.91; H110 2.01 14.24 17.37; O121 -2.53 13.93 16.91; H122 -3.33 14.24 17.35; Ru133 -1.04 12.25 20.91; C134 0.39 10.77 21.80; C135 -0.75 10.20 21.15; C136 -0.77 10.35 19.73; C137 -1.99 10.43 21.81; H138 0.42 10.79 22.88; H139 1.35 10.74 21.29; H140 -1.66 10.06 19.18; H141 0.16 10.31 19.18; H142 -2.91 10.12 21.31; H143 -2.02 10.43 22.89; C144 0.26 13.32 20.01; O145 1.09 13.93 19.51; C146 -1.19 13.37 22.45; O147 -1.27 14.00 23.40; C148 -2.62 12.89 20.05; O149 -3.61 13.24 19.58"}, "reactions": [{"sort": "loss of its CO to the gas", "equation": "Ru(tmm)(CO)₃ → Ru(tmm)(CO)₂* + CO", "outcome": "DFT joined no sound path from the reactants to the product. A further search near the proposed top found a saddle.", "doubts": ["Some of these results are doubtful; see the notes after them."], "values": [{"quantity": "barrier, from the bound molecule to the highest saddle", "eV": {"r²SCAN+rVV10": 1.87, "HSE06-D3(BJ)": 1.83, "optB88-vdW": 1.75, "rev-vdW-DF2": 1.88, "ωB97M-V": 1.63}, "agreement": "The slab's 5 methods with dispersion span 0.25 eV, or 13% of r²SCAN+rVV10's value."}, {"quantity": "energy of the highest saddle, from the reactants apart", "eV": {"r²SCAN+rVV10": 1.37, "HSE06-D3(BJ)": 1.33, "optB88-vdW": 1.16, "rev-vdW-DF2": 1.49, "ωB97M-V": 1.1}, "agreement": "The slab's 5 methods with dispersion agree on the sign, and span 0.39 eV, or 28% of r²SCAN+rVV10's value."}, {"quantity": "reaction energy with the by-product in the gas, from the reactants apart", "eV": {"r²SCAN+rVV10": 1.14, "HSE06-D3(BJ)": 1.09, "optB88-vdW": 0.99, "rev-vdW-DF2": 1.25, "ωB97M-V": 0.81}, "agreement": "The slab's 5 methods with dispersion agree on the sign, and span 0.44 eV, or 39% of r²SCAN+rVV10's value."}], "states": [{"state": "the saddle", "lengths_Å": {"Ru133–O113": 3.0, "Ru133–C146": 3.16}, "imaginary_wavenumber_per_cm": 29, "bonded_neighbours_Å": {"O113": "H114 0.98, Si87 1.66", "Ru133": "C148 1.87, C144 1.90, C135 2.07, C136 2.13, C137 2.25, C134 2.30", "C146": "O147 1.13"}, "bader_charges_e": {"O113": -1.47, "Ru133": 0.82, "C146": 1.18}, "gap_eV": {"r²SCAN+rVV10": 2.77, "HSE06-D3(BJ)": 3.37}, "dipole_e_Å": -0.88}, {"state": "the surface after the step", "is": "a minimum", "lengths_Å": {"Ru133–O127": 2.42}, "bonded_neighbours_Å": {"O127": "H128 0.98, Si94 1.68", "Ru133": "C146 1.88, C148 1.88, C135 2.07, C137 2.14, C136 2.26, C134 2.27"}, "bader_charges_e": {"O127": -1.46, "Ru133": 0.87}, "gap_eV": {"r²SCAN+rVV10": 2.58, "HSE06-D3(BJ)": 3.19}, "band_edges_from_the_vacuum_eV": {"r²SCAN+rVV10": {"highest_filled": -6.0, "lowest_empty": -3.41}, "HSE06-D3(BJ)": {"highest_filled": -6.52, "lowest_empty": -3.34}}, "dipole_e_Å": -1.08}], "vibrations_at_its_top": {"method": "r²SCAN+rVV10, harmonic, with imaginary wavenumbers written as negative", "moving_atoms": "C7H6O3Ru", "zero_point_energy_less_the_reactants_eV": -0.03, "wavenumbers_per_cm": [3219, 3216, 3208, 3121, 3116, 3114, 2148, 2046, 1990, 1506, 1504, 1486, 1383, 1359, 1055, 1046, 1018, 973, 961, 902, 862, 845, 811, 770, 751, 580, 568, 512, 504, 487, 477, 466, 437, 417, 354, 315, 276, 204, 136, 119, 111, 95, 93, 83, 65, 60, 43, 32, 31, 26, -21]}, "positions_Å": {"the saddle": "Si87 -5.31 9.21 15.30; O113 -5.19 9.16 16.96; H114 -6.04 9.07 17.43; Ru133 -4.21 9.05 19.79; C134 -5.74 7.61 20.70; C135 -4.37 7.30 20.88; C136 -3.67 8.28 21.69; C137 -3.63 6.88 19.74; H138 -6.31 7.07 19.95; H139 -6.31 8.03 21.53; H140 -2.60 8.16 21.83; H141 -4.20 8.74 22.52; H142 -2.57 6.70 19.84; H143 -4.15 6.33 18.97; C144 -4.86 10.74 20.35; O145 -5.20 11.76 20.77; C146 -7.26 9.49 19.11; O147 -8.15 9.67 19.78; C148 -2.47 9.65 19.44; O149 -1.35 9.91 19.44", "the surface after the step": "Si87 -5.31 9.21 15.27; O113 -5.19 9.13 16.91; H114 -6.00 8.80 17.34; Ru133 -5.06 3.28 19.33; C134 -3.98 1.32 19.70; C135 -5.15 1.57 20.48; C136 -6.40 1.53 19.81; C137 -5.02 2.68 21.39; H138 -3.01 1.41 20.17; H139 -4.06 0.61 18.89; H140 -7.30 1.79 20.35; H141 -6.54 0.85 18.97; H142 -5.89 2.99 21.96; H143 -4.07 2.84 21.88; C146 -3.61 4.45 19.55; O147 -2.74 5.14 19.87; C148 -6.36 4.62 19.55; O149 -7.15 5.42 19.82"}, "notes_on_the_results": {"doubts": ["Its saddle is that of one stage of the reaction, and wasn't joined to the reactants and the product, so a higher one may lie on the way."]}}, {"sort": "addition of the face's O–H to its tmm ligand and its Ru", "equation": "O–H* + Ru(tmm)(CO)₃ → O–Ru(CO)₃(tmm·H)*", "reacting_bonds": {"where_the_path's_search_began": "at an OH bonded to one Si, with that group's own hydrogen", "bonds_to_form": ["H110–C137", "Ru133–O109"], "bonds_to_break": ["O109–H110"], "bonds_free_to_break_or_stay": ["Ru133–C137"]}, "outcome": "Two saddles were found on the path. DFT relaxed another start to a lower form of the product than the path's end, and that gives the reaction energy. No way to it was joined.", "values": [{"quantity": "barrier, from the bound molecule to the highest saddle", "eV": {"r²SCAN+rVV10": 1.95, "HSE06-D3(BJ)": 2.0, "optB88-vdW": 1.88, "rev-vdW-DF2": 1.94}, "agreement": "The slab's 4 methods with dispersion span 0.12 eV, or 6% of r²SCAN+rVV10's value."}, {"quantity": "energy of the highest saddle, from the reactants apart", "eV": {"r²SCAN+rVV10": 1.46, "HSE06-D3(BJ)": 1.5, "optB88-vdW": 1.29, "rev-vdW-DF2": 1.55}, "agreement": "The slab's 4 methods with dispersion agree on the sign, and span 0.26 eV, or 18% of r²SCAN+rVV10's value."}, {"quantity": "reaction energy with all the products on the surface, from the reactants apart", "eV": {"r²SCAN+rVV10": 0.04, "HSE06-D3(BJ)": 0.16, "optB88-vdW": -0.03, "rev-vdW-DF2": 0.27}, "agreement": "The slab's 4 methods with dispersion lie on both sides of zero, and span 0.30 eV, about a value near zero."}], "states": [{"state": "saddle 1", "is": "a saddle", "energy_eV": 1.46, "lengths_Å": {"H110–C137": 1.16, "Ru133–O109": 3.26, "O109–H110": 1.74, "Ru133–C137": 2.75}, "angles_deg": {"O109–H110–C137": 162, "Ru133–C137–H110": 63, "H110–O109–Ru133": 47, "C137–Ru133–O109": 56}, "imaginary_wavenumber_per_cm": 93, "bonded_neighbours_Å": {"O109": "Si85 1.63", "H110": "C137 1.16", "Ru133": "C144 1.81, C146 1.96, C148 1.97, C135 2.15, C136 2.25, C134 2.25", "C137": "H142 1.09, H143 1.09, H110 1.16, C135 1.47"}, "bader_charges_e": {"O109": -1.54, "H110": 0.19, "Ru133": 0.97, "C137": -0.1, "sum over the atoms from the gas": 0.63}, "gap_eV": {"r²SCAN+rVV10": 0.74, "HSE06-D3(BJ)": 1.62}, "dipole_e_Å": 0.08}, {"state": "the products together on the surface", "bonded_neighbours_Å": {"O109": "Si85 1.63, Ru133 2.21", "H110": "C137 1.09", "Ru133": "C144 1.84, C146 1.93, C148 1.94, C136 2.26, C134 2.27, C135 2.31, O109 2.21", "C137": "H110 1.09, H142 1.09, H143 1.09, C135 1.50"}, "bader_charges_e": {"O109": -1.51, "H110": 0.01, "Ru133": 1.08, "C137": 0.04}, "gap_eV": {"r²SCAN+rVV10": 2.69, "HSE06-D3(BJ)": 3.35}, "dipole_e_Å": -0.36}]}], "rates": {"about": "Rates are by transition-state theory, from each named method's energies on r²SCAN+rVV10's structures, with a value for each temperature. The spread is the range of the methods' logarithms. rev-vdW-DF2 and optB88-vdW are close kin, so their agreement shows little. Gases are ideal, with their translation, rigid rotation, symmetry number and spin. Calculated vibrations are r²SCAN+rVV10's harmonic ones, of the whole molecule and of the surface's light atoms that it engages. A small imaginary one counts as real, and any under 50 cm⁻¹ is raised to that. Estimated vibrations come from a rule of ours, which turns a gas's rigid motions into soft vibrations and is fitted to calculated ones, so their prefactors are only typical ones. On 919 calculated states, most of them outside that fit, it misses the free energy's thermal part by 12% on average (about 13-fold in a rate at 280 °C), and by far more with bulky ligands, so it's shifted to match a like calculated state where there is one. Every site is taken to cover 0.2 nm², to match the calculated one, to ignore its neighbours and to trap each molecule that strikes it while it's empty. Desorption follows from that by detailed balance. “At once” marks a constant over kT/h, about 10¹³ s⁻¹, where this theory fails and no spread is given. A reaction's rate is how fast an unreacted site is converted for good, if that were its only reaction. A product can fall back until its by-product leaves, or until a further step uses it up, which is assumed to take a second. Only the time that a site spends unreacted is counted, so a rate can exceed that step's. The rate includes the wait for a molecule, so it can't exceed the collisions, and methods that all reach that limit may still differ on the barrier. Tunnelling, other conformers and a weakly bound molecule's free gliding are left out, so the spread isn't the whole error. These are single steps on an ideal face, and not rates of growth.", "celsius": [150, 250, 350, 450], "gas_pressure_Pa": 10, "log10_collisions_with_a_site_per_second": [4.2, 4.2, 4.1, 4.1], "the_whole_molecule": {"vibrations": "calculated", "entropy_of_adsorption_J_per_mol_K_at_250_C_and_1_bar": -172, "desorption": {"log10_rate_constant_per_second": {"r²SCAN+rVV10": [12.3, "at once", "at once", "at once"], "rev-vdW-DF2": ["at once", "at once", "at once", "at once"], "optB88-vdW": [11.2, 12.3, 13.1, "at once"], "HSE06-D3(BJ)": [12.3, "at once", "at once", "at once"], "ωB97M-V": [12.0, 12.9, "at once", "at once"]}}, "log10_share_of_sites_taken_if_it_did_not_react": {"r²SCAN+rVV10": [-8.1, -9.1, -9.7, -10.1], "rev-vdW-DF2": [-9.4, -10.1, -10.5, -10.8], "optB88-vdW": [-7.0, -8.2, -8.9, -9.5], "HSE06-D3(BJ)": [-8.1, -9.0, -9.7, -10.1], "ωB97M-V": [-7.7, -8.8, -9.4, -9.9], "spread": [2.4, 1.9, 1.6, 1.3]}}, "reactions": [{"equation": "Ru(tmm)(CO)₃ → Ru(tmm)(CO)₂* + CO", "vibrations": "calculated", "over_its_transition_state_from_the_bound_molecule": {"log10_prefactor_per_second_at_250_C": 13.2, "arrhenius_activation_energy_eV_at_250_C": {"r²SCAN+rVV10": 1.85, "rev-vdW-DF2": 1.86, "optB88-vdW": 1.74, "HSE06-D3(BJ)": 1.81, "ωB97M-V": 1.62}, "log10_rate_constant_per_second": {"r²SCAN+rVV10": [-8.8, -4.6, -1.7, 0.3], "rev-vdW-DF2": [-9.0, -4.7, -1.8, 0.3], "optB88-vdW": [-7.4, -3.5, -0.8, 1.2], "HSE06-D3(BJ)": [-8.3, -4.2, -1.4, 0.6], "ωB97M-V": [-6.0, -2.3, 0.2, 2.0], "spread": [3.0, 2.4, 2.0, 1.7]}}, "log10_chance_that_a_colliding_molecule_reacts_before_it_leaves": {"r²SCAN+rVV10": [-21.2, -17.8, -15.6, -13.9], "rev-vdW-DF2": [-22.6, -19.0, -16.5, -14.7], "optB88-vdW": [-18.7, -15.8, -13.9, -12.4], "HSE06-D3(BJ)": [-20.7, -17.4, -15.2, -13.6], "ωB97M-V": [-18.0, -15.3, -13.4, -12.0], "spread": [4.6, 3.7, 3.1, 2.7]}, "log10_rate_per_site_per_second_if_it_were_the_only_reaction": {"r²SCAN+rVV10": [-16.9, -13.7, -11.4, -9.8], "rev-vdW-DF2": [-18.3, -14.8, -12.4, -10.6], "optB88-vdW": [-14.5, -11.7, -9.7, -8.3], "HSE06-D3(BJ)": [-16.4, -13.3, -11.1, -9.5], "ωB97M-V": [-13.7, -11.1, -9.2, -7.9], "spread": [4.6, 3.7, 3.2, 2.7]}}, {"equation": "O–H* + Ru(tmm)(CO)₃ → O–Ru(CO)₃(tmm·H)*", "note": "By r²SCAN+rVV10 at 250 °C its product mostly falls back, so its rate rests on the assumed further step, and would be higher if that is quicker.", "vibrations": "calculated and estimated", "over_its_transition_state_from_the_bound_molecule": {"log10_prefactor_per_second_at_250_C": 13.2, "log10_rate_constant_per_second": {"r²SCAN+rVV10": [-9.8, -5.4, -2.4, -0.2], "rev-vdW-DF2": [-9.7, -5.3, -2.3, -0.2], "optB88-vdW": [-9.0, -4.7, -1.8, 0.3], "HSE06-D3(BJ)": [-10.3, -5.8, -2.8, -0.6], "spread": [1.3, 1.1, 1.0, 0.9]}}, "log10_rate_per_site_per_second_if_it_were_the_only_reaction": {"r²SCAN+rVV10": [-18.0, -15.9, -15.7, -15.5], "rev-vdW-DF2": [-19.3, -18.1, -17.5, -17.1], "optB88-vdW": [-16.1, -15.2, -15.1, -15.0], "HSE06-D3(BJ)": [-18.5, -17.0, -16.6, -16.3], "spread": [3.2, 2.9, 2.4, 2.1]}}]}, "run_times": ["placing of the adsorbate's starts, by geometry alone: 4 s on 4 vCPUs (AMD EPYC).", "relaxations with a learned potential, and not DFT, 2 runs (149 atoms): 2 to 59 s each on one shared H100.", "anneals by molecular dynamics, and relaxations with a learned potential, and not DFT, 4 runs (147 to 149 atoms): 38 to 79 s each on one shared H100.", "search for poses with the learned potential PET-MAD-S 1.6.0 and D3 (149 atoms): 2,295 s on 16 vCPUs (AMD EPYC).", "r²SCAN+rVV10 relaxation, with the learned potential PET-MAD choosing the steps, 16 runs (132 to 149 atoms): 27 to 223 s each on 16 vCPUs (AMD EPYC, Intel Xeon).", "r²SCAN+rVV10 single point, with a search for lower electronic states, 22 runs (132 to 149 atoms): 47 to 526 s each on 16 vCPUs (AMD EPYC, Intel Xeon).", "r²SCAN+rVV10 relaxation of a molecule in the DFT code, with the learned potential PET-MAD choosing the steps, 2 runs (2 to 17 atoms): 13 to 42 s each on 8 vCPUs (AMD EPYC).", "r²SCAN+rVV10 single point of a molecule in the DFT code, with a search for lower electronic states, 2 runs (2 to 17 atoms): 15 to 45 s each on 8 vCPUs (AMD EPYC).", "search for the step's paths with the learned potential PET-MAD and D3(BJ), 2 runs (149 atoms): 6,603 to 11,274 s each on 16 vCPUs (AMD EPYC, Intel Xeon).", "first guesses at the step's saddles with the learned potential PET-MAD and D3(BJ), 2 runs (149 atoms): 540 to 826 s each on 16 vCPUs (AMD EPYC, Intel Xeon).", "searches for saddles and their ends with a learned potential, and not DFT, 6 runs (149 atoms): 22 to 280 s each on one shared H100.", "turning groups about their bonds, with no energies, 2 runs: 3 to 4 s each on 4 vCPUs (AMD EPYC).", "checks of the proposed structures with the learned potential PET-MAD and D3(BJ), 2 runs (149 atoms): 320 to 636 s each on 8 vCPUs (AMD EPYC).", "r²SCAN+rVV10 search for saddles and their ends in the DFT code, with the learned potential PET-MAD choosing the steps, 3 runs (149 atoms): 915 to 6,815 s each on 32 vCPUs (AMD EPYC, Intel Xeon).", "rev-vdW-DF2 single point, with a search for lower electronic states, 7 runs (132 to 149 atoms): 31 to 123 s each on 16 vCPUs (AMD EPYC, Intel Xeon).", "optB88-vdW single point, with a search for lower electronic states, 7 runs (132 to 149 atoms): 33 to 294 s each on 16 vCPUs (AMD EPYC, Intel Xeon).", "HSE06-D3(BJ) single point, with a search for lower electronic states, 7 runs (132 to 149 atoms): 134 to 317 s each on 16 vCPUs (AMD EPYC, Intel Xeon).", "ωB97M-V single point, with a search for lower electronic states, 7 runs (132 to 149 atoms): 503 to 1,361 s each on 16 vCPUs (AMD EPYC, Intel Xeon).", "rev-vdW-DF2 single point of a molecule in the DFT code, with a search for lower electronic states, 2 runs (2 to 17 atoms): 18 to 36 s each on 8 vCPUs (AMD EPYC).", "optB88-vdW single point of a molecule in the DFT code, with a search for lower electronic states, 2 runs (2 to 17 atoms): 16 to 38 s each on 8 vCPUs (AMD EPYC).", "HSE06-D3(BJ) single point of a molecule in the DFT code, with a search for lower electronic states (17 atoms): 16 s on one H200.", "rev-vdW-DF2 single points on 4 structures in the DFT code, with a search for lower electronic states, 2 runs (149 atoms): 299 to 558 s each on 16 vCPUs (Intel Xeon).", "optB88-vdW single points on 4 structures in the DFT code, with a search for lower electronic states, 2 runs (149 atoms): 178 to 229 s each on 16 vCPUs (AMD EPYC).", "HSE06-D3(BJ) single points on 4 structures in the DFT code, with a search for lower electronic states, 2 runs (149 atoms): 1,246 to 1,300 s each on 16 vCPUs (AMD EPYC).", "search for the lowest product with the learned potential PET-MAD and D3(BJ) (149 atoms): 577 s on 16 vCPUs (Intel Xeon).", "r²SCAN+rVV10 search near a path's top in the DFT code, with the learned potential PET-MAD choosing the steps (149 atoms): 2,027 s on 16 vCPUs (Intel Xeon).", "ωB97M-V single point of a molecule in the DFT code, with a search for lower electronic states (17 atoms): 24 s on one H200.", "HSE06-D3(BJ) single point of a molecule in the DFT code, with a search for lower electronic states (2 atoms): 17 s on 8 vCPUs (AMD EPYC).", "ωB97M-V single point of a molecule in the DFT code, with a search for lower electronic states (2 atoms): 36 s on 8 vCPUs (AMD EPYC).", "r²SCAN+rVV10 force constants by finite differences in the DFT code, 9 runs (132 to 149 atoms): 392 to 1,712 s each on 16 vCPUs (AMD EPYC, Intel Xeon).", "r²SCAN+rVV10 force constants by finite differences in the DFT code, 2 runs (2 to 17 atoms): 52 to 810 s each on 8 vCPUs (AMD EPYC, Intel Xeon)."]}